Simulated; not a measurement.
{"formula": "TiO2", "space_group": "P2_1/c", "property": "point defect", "of": {"defect": "O vacancy", "site": ["O", "4e", 0.4365, 0.1777, 0.6477]}, "method": {"name": "DD-RSH-CAM supercell at one k-point, with the atoms held where r²SCAN left them after a search in PBEsol, and corrected for its size", "program": "Our DFT code for the hybrid's energies, with VASP 6.6.1 for the search and the defect's orbitals, our DFT code for the band gap and the permittivities, and pydefect 0.10.1 for the correction", "known_error": "Seven anion vacancies' levels were 0.2 eV from measured ones on average. Those checks against measurement, and any on this hybrid's levels in the notes, took its energies from VASP, and weren't repeated with our DFT code's, which are used here."}, "notes": ["The remaining notes are on the crystal's structure and ground state.", "The gap in r²SCAN is typically 20 to 30% too narrow, by our tests."], "caution": "Some of these results are doubtful; see the notes after them.", "structure": {"cell": {"a": 4.804, "b": 4.866, "c": 5.04, "beta": 99.87}, "sites": [["Ti", "4e", 0.223, 0.0545, 0.2855], ["O", "4e", 0.0537, 0.742, 0.5366], ["O", "4e", 0.4365, 0.1777, 0.6477]], "relaxed_in": "r²SCAN", "starting_structure": "a calculated one from the Materials Project"}, "values": {"host_band_gap_eV": 4.47, "stable_charges": [2, 1, 0], "further_charges_may_be_stable": true, "transition_levels": [{"charges": "+2/+1", "above_valence_band_eV": 3.5, "below_conduction_band_eV": 0.96}, {"charges": "+1/0", "above_valence_band_eV": null, "below_conduction_band_eV": null}]}, "ground_state": {"method": "r²SCAN", "program": "our DFT code", "energy_above_hull_meV_per_atom": 41, "magnetic_order": "none"}, "notes_on_the_results": {"notes": ["Charges from +2 to 0 were calculated, in a supercell of 96 atoms whose images lie 10.1 Å apart. There, at one mean-value k-point, away from Γ, VASP relaxed six defect structures with PBEsol, and then, with r²SCAN, the best at each charge that the defect held. A relaxation stops, often at its first step in the second functional, once it is predicted to gain under 4 meV more in the first or 8 meV in the second, and that gain is counted. One that runs out of steps may have up to 50 meV left. The size correction (after Kumagai and Oba) uses a static permittivity of 21 to 30 by axis. Of two sites it is on the one that is lowest at a charge of +2, by 0.20 eV in PBEsol. Its other charges were started only there, and on another site its levels may differ.", "VASP then ran DD-RSH-CAM on three of the defect's structures and on the perfect cell, with the atoms held. Those are the states that were stable in r²SCAN or might become so, and the hybrid hasn't tested any other charge. The valence-band top is the perfect cell's highest level, moved by r²SCAN's step from its k-point to the true top, and the gap of 4.5 eV is DD-RSH-CAM's by our DFT code. DD-RSH-CAM's share of exact exchange falls from 100% at short range to 14% at long range, which is the inverse of the crystal's electronic permittivity, and is half way between at 0.3 Å. Where a band edge is made of d levels whose shell isn't full, DD-RSH-CAM's gap can be far too wide: by 1 to 3 eV in the monoxides from MnO to NiO (Liu et al., 2020, J. Phys.: Condens. Matter 32, 015502). In our tests it is 0.7 eV too wide in TiO₂, whose shell is empty, and in LiCoO₂, whose cobalt has no moment, it is 6.5 eV where HSE06 gives 4.2. Our DFT code then ran each of VASP's DD-RSH-CAM supercells again, with its own PAW files, starting from VASP's spins, and sought no other spin. The hybrid's energies and forces, the potentials for its size corrections and the perfect cell's levels are all our DFT code's. VASP's runs give only the shapes and heights of the defect's orbitals, which decide whether a state counts, and the atoms' shares of the spin.", "A carrier that is widely spread in r²SCAN isn't shown to be localised in the hybrid. In so small a cell its exchange with itself and the size correction then make its level too deep, so that isn't settled.", "As the Fermi level rises through the gap, the defect's charge goes from +2 to +1, then 0. (+2/+1) lies 3.50 eV above the valence-band top and 0.96 eV below the conduction-band bottom. (+1/0) isn't settled, and came out 4.26 eV above the valence-band top and 0.20 eV below the conduction-band bottom. No negative state was found to be stable in the gap.", "Counting from the valence-band top, the study from r²SCAN's energies, in HSE06's gap of 3.8 eV, has (+2/+1) at 2.88 eV; (+1/0) not settled. That puts (+2/+1) 0.96 eV below HSE06's conduction-band bottom.", "At a charge of +2, its 3 nearest Ti (at first 1.86 to 2.03 Å away) move about 0.2 Å outwards. At a charge of +1, with one unpaired electron and 66% of the atoms' spin on two Ti, its 3 nearest Ti (at first 1.86 to 2.03 Å away) move about 0.15 Å outwards. At a charge of 0, its 3 nearest Ti (at first 1.86 to 2.03 Å away) move about 0.15 Å outwards.", "At a charge of +2, DD-RSH-CAM leaves a force of 0.8 eV/Å, net of any in the perfect cell, on an atom, so that state might gain up to some tenths of an eV by relaxing.", "No run was made at a negative charge, since the search stops where PBEsol shows no level of the defect's own for more electrons, so such a state isn't ruled out.", "The remaining notes are on the crystal's structure and ground state.", "The crystal lies 41 meV per atom above another structure of this formula, a measured one (COD 7206075) in space group I4_1/amd.", "Another structure of this formula, a measured one (COD 9001681) in space group P4_2/mnm, lies 27 meV per atom below the crystal."]}, "run_times": {"this_property": ["Our DFT code, r²SCAN DFPT permittivity and Born charges with their ground state (12 atoms, 126 k-points, further k-points of its own for the field's response): 10 s on 16 vCPUs (AMD EPYC).", "Our DFT code, RPA@r²SCAN dielectric matrix at one q-point with its ground state (12 atoms, 4 k-points, 1,042 empty bands, 150 eV screening cutoff): 9 s on 16 vCPUs (AMD EPYC).", "Our DFT code, DD-RSH-CAM single point (12 atoms, 90 k-points): 45 s on 16 vCPUs (AMD EPYC).", "Our DFT code, DD-RSH-CAM's screened stand-in single point with band energies (12 atoms, 90 k-points, bands at 5 k-points): 84 s on 16 vCPUs (AMD EPYC).", "Our DFT code, r²SCAN single point (12 atoms, 90 k-points): 7 s on 4 vCPUs (AMD EPYC).", "Our DFT code, HSE06 single point with band energies (12 atoms, 90 k-points, bands at 5 k-points): 59 s on 16 vCPUs (AMD EPYC).", "Our DFT code, r²SCAN single point with band energies (12 atoms, 160 k-points, bands at 4 k-points): 10 s on 4 vCPUs (AMD EPYC).", "Our DFT code, r²SCAN DFPT Γ-point phonons, permittivity and Born charges with their ground state (12 atoms, 126 k-points, further k-points of its own for the field's response): 22 s on 16 vCPUs (AMD EPYC).", "pydefect, finite-size charge corrections, 10 runs: 2 to 3 s each on 4 vCPUs, summing to 22 s.", "Our DFT code, DD-RSH-CAM single point of a supercell, 4 runs (1 k-point): from 3.8 min (96 atoms) to 39 min (95 atoms, spin-polarised) on 4 vCPUs (Intel Xeon), summing to 58 min.", "Its runs, timed or not, include those on the perfect crystal, and the semilocal search for the defect's structures."]}}